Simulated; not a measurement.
{"formula": "ZnSb2O3Cl2", "space_group": "Pnma", "property": "refractive index and optical absorption", "method": {"name": "r²SCAN+rVV10 by independent particles, moved to HSE06's gap, without excitons, local fields, phonons or spin–orbit coupling", "program": "dft", "known_error": "In our tests on 54 crystals with direct gaps over 1.2 eV, it missed the refractive index measured below the gap by 3% on average, while Abbe numbers were about a quarter too high, and absorption near the edge was often only half the measured."}, "notes": ["Local fields would lower the index and the absorption most for light polarised perpendicular to its layers. In our tests on four layered semiconductors, that index less the one within the layers was 0.2 to 0.6 too high, so a large birefringence may be half the real one, and a small one many times too small or of the wrong sign. If p, d or f levels of Sb form a band edge, spin–orbit coupling mixes them, which can shrink the spread between polarisations.", "Coordinates of k are in the reciprocal axes of the conventional cell.", "The remaining notes are on the crystal's structure and ground state.", "The gap in r²SCAN+rVV10 is typically 20 to 30% too narrow, by our tests."], "structure": {"cell": {"a": 16.98, "b": 5.546, "c": 6.44}, "sites": [["Zn", "4c", 0.0902, 0.25, 0.0206], ["Sb", "4c", 0.2428, 0.25, 0.7542], ["Sb", "4c", 0.3854, 0.25, 0.1807], ["O", "4c", 0.2836, 0.25, 0.0373], ["O", "8d", 0.1591, 0.0167, 0.8542], ["Cl", "4c", 0.1222, 0.25, 0.3584], ["Cl", "4c", 0.4713, 0.25, 0.6328]], "relaxed_in": "r²SCAN+rVV10", "starting_structure": "a measured one from the Crystallography Open Database"}, "values": {"refractive_index_at_long_wavelengths": 2.0, "electronic_permittivity": 3.98, "refractive_index_at_589_nm": 2.05, "refractive_index_at_589_nm_by_polarisation": {"along a": 2.03, "along b": 2.05, "along c": 2.07}, "birefringence_at_long_wavelengths": 0.04, "birefringence_at_589_nm": 0.046, "abbe_number": 27, "onset_of_direct_absorption_at_1_per_μm_eV": 5.02, "onset_above_band_gap_eV": 0.03, "onset_of_direct_absorption_at_10_per_μm_eV": 5.34, "direct_absorption_at_589_nm_per_μm": 0, "efficiency_of_an_ideal_solar_cell_0.5_μm_thick_by_direct_absorption_percent": 0.0}, "ground_state": {"method": "r²SCAN+rVV10", "program": "dft", "energy_above_hull_meV_per_atom": 0, "magnetic_order": "none"}, "notes_on_the_results": {"notes": ["Every transition is moved up by 0.74 eV, which makes the least direct gap 5.02 eV, as in HSE06. The band gap in HSE06 is 4.99 eV, and without phonons nothing is absorbed between the two.", "The transition across r²SCAN+rVV10's least direct gap, at a point near k = (0, 0, 0.4), is allowed: its Kane energy 2|p|²/m is 1.27 eV, as a mean over polarisations (0.00 along a, 0.00 along b and 3.8 along c).", "Some polarisation reaches 1 per μm at 5.02 eV, and at 5.17 eV all of them do, a spread of 0.15 eV. By axis, it is first reached at 5.14 eV along a, 5.17 eV along b and 5.02 eV along c.", "Up to 12 eV, the mean ε₂, smoothed by 0.1 eV, has peaks of 6.9 at 6.1 eV and 3.6 at 10.1 eV.", "The onsets share the error of HSE06's gap. In our tests on crystals other than halides to which it gave 4 to 6 eV, HSE06 missed 14 measured band gaps by 0.4 eV on average, nearly always too narrow, and 28 edges of absorption by as much, either way."]}, "run_times": {"this_property": ["HSE06 single point with band energies (32 atoms, 12 k-points, bands at 8 k-points): 36 s on 16 vCPUs (AMD EPYC).", "r²SCAN+rVV10 single point with independent-particle optics (32 atoms, 32 k-points, 16-point k-mesh for the optics, 266 bands, k·p interpolation between the k-points): 48 s on 16 vCPUs (AMD EPYC).", "r²SCAN+rVV10 single point with independent-particle optics (32 atoms, 32 k-points, 1 k-point for the optics, 63 empty bands): 32 s on 16 vCPUs (AMD EPYC).", "Together these used 31 vCPU-minutes."]}}